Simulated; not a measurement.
{"formula": "ZnSnSb2", "space_group": "I-42d", "property": "surface energy and band edges", "of": {"face": "(0 0 1)", "terminations": ["2 Sb, with ZnSn at 1.58 Å beneath it as cut", "ZnSn, with 2 Sb at 1.58 Å beneath it as cut"]}, "method": {"name": "r²SCAN+rVV10 on a slab", "program": "dft"}, "notes": ["The cut breaks 5.1 Sn–Sb (2.82 Å) and 5.1 Zn–Sb (2.63 Å) bonds per nm², for the two new faces together.", "The slab's two sides differ, so its energy and stress are their means, and any pair of numbers is in the order of the terminations.", "The slab is bare and stoichiometric. A learned potential (PET-OMat) chose its cut.", "The values leave out spin–orbit coupling.", "The remaining notes are on the crystal's structure and ground state.", "With spin–orbit coupling a gap in r²SCAN+rVV10 is usually too narrow, so it needn't be nearer the real one than the gap without."], "caution": "Some of these results are doubtful; see the notes after them.", "values": {"mean_surface_energy_J_per_m2": null, "ionisation_energy_eV": null, "electron_affinity_eV": null}, "structure": {"cell": {"a": 6.28, "c": 12.601}, "sites": [["Zn", "4a", 0, 0, 0], ["Sn", "4b", 0, 0, 0.5], ["Sb", "8d", 0.2233, 0.25, 0.125]], "relaxed_in": "r²SCAN+rVV10", "starting_structure": "a calculated one from the Materials Project", "slab": {"atoms": 48, "thickness_A": 18.9, "surface_cell": {"a": 8.88, "b": 8.88, "gamma": 90.0}}}, "ground_state": {"method": "r²SCAN+rVV10", "program": "dft", "energy_above_hull_meV_per_atom": 0, "magnetic_order": "none"}, "notes_on_the_results": {"notes": ["As cut, the slab seems to have an electric field inside, from a polar cut or from charge that passes between its sides, and it wasn't relaxed. Another termination of this face needn't have one. Such a field tilts a slab's levels, and makes its energy depend on its thickness. So its figures are unreliable, and none is given as a value.", "The remaining notes are on the crystal's structure and ground state.", "In r²SCAN+rVV10, a gap as narrow as this crystal's is often half the real one, or less."], "on_the_method": {"known_error": "None applies, since it gives no value."}}, "run_times": {"this_property": ["The learned potential PET-OMat, screening and relaxations of candidate slabs, 3 runs (at most 128 atoms): from 30 s (1 face) to 3.8 min (13 faces) on 16 vCPUs (Intel Xeon), summing to 5.3 min.", "r²SCAN+rVV10 relaxation in a fixed cell, 12 runs (cell with vacuum): from 2.8 min (24 atoms, 9 k-points, 3 steps) to 77 min (64 atoms, 18 k-points, 5 steps) on 16 vCPUs, summing to 4.1 h.", "r²SCAN+rVV10 single point, 24 runs: from 27 s (24 atoms, 12 k-points, cell with vacuum) to 37 min (48 atoms, 49 k-points, cell with vacuum) on 16 vCPUs, summing to 2.0 h.", "r²SCAN+rVV10 single point, 3 runs: from 39 s (8 atoms, 120 k-points) to 54 s (16 atoms, 60 k-points) on 4 vCPUs, summing to 2.3 min.", "r²SCAN+rVV10 single point, 2 runs (64 atoms, 36 k-points, cell with vacuum): 5.8 to 10 min each on 32 vCPUs.", "r²SCAN+rVV10 single point with band energies, 3 runs (cell with vacuum): from 8.9 min (40 atoms, 16 k-points, bands at 20 k-points) to 26 min (64 atoms, 10 k-points, bands at 14 k-points) on 16 vCPUs (AMD EPYC), summing to 49 min.", "r²SCAN+rVV10 single point with band energies (8 atoms, 75 k-points, bands at 1 k-point): 24 s on 4 vCPUs (AMD EPYC).", "HSE06 single point with band energies, 2 runs (8 atoms, 75 k-points, bands at 3 k-points): 48 to 52 s each on 16 vCPUs (AMD EPYC).", "HSE06 single point, 3 runs (cell with vacuum): from 14 min (24 atoms, 9 k-points) to 36 min (32 atoms, 6 k-points) on 16 vCPUs, summing to 69 min.", "HSE06 single point (48 atoms, 8 k-points, cell with vacuum): 43 min on 32 vCPUs (AMD EPYC).", "HSE06 single point, unfinished (48 atoms, 6 k-points, cell with vacuum): 5.0 h on 32 vCPUs (Intel Xeon).", "Together these used 322 vCPU-hours.", "These runs were for 6 cuts of its faces together."]}}